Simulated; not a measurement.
{"formula": "Sc4RhAl12", "space_group": "Im-3m", "property": "optical response and colour of a metal", "method": {"name": "r²SCAN", "program": "dft", "known_error": "In our tests on 21 metals, its reflectance near 633 nm missed the measured one by 4 percentage points in the median, but by 19 to 28 in copper, TiN and AuAl₂, and in an earlier test by 38 in VN."}, "notes": ["The spectrum is that of independent particles, without local fields or spin–orbit coupling. The free electrons' damping isn't calculated, but taken as 0.1 eV. The transitions between bands are smeared by 0.1 eV, and their lifetimes, which would smooth peaks and dips, are left out.", "A reflectance is a flat surface's at normal incidence, and the colour is that of its mirror reflection in daylight. They and ε are means over polarisations. The film is free-standing and has that mean ε, and the sunlight is AM1.5G. The sphere is far smaller than the wavelength, and a value for a range is a mean over photon energy. The dip is the lowest clear local minimum from 390 to 750 nm, and its place is only rough.", "The lowest plasmon is taken as the first energy at which ε₁ rises through zero with an ε₂ under 2, or under 5 if that zero is sharp. The strongest peak of energy loss can lie far higher. Over 8 eV ε₁ often grazes zero, so the plasmon can be many eV wide, and another zero could have counted. Its energy hasn't been tested against measurement."], "values": {"unscreened_plasma_energy_of_free_electrons_eV": 3.37, "lowest_plasmon_eV": 15.7, "interband_onset_eV": null, "reflectance_percent": {"450 nm": 56, "550 nm": 59, "633 nm": 56, "650 nm": 56}, "permittivity_at_633_nm": {"ε1": 3.1, "ε2": 26}, "dip_in_reflectance": {"wavelength_nm": 650, "reflectance_percent": 56}, "interband_ε2": {"0.5 eV": 70, "0.75 eV": 53, "1 eV": 47, "1.25 eV": 34, "1.5 eV": 27, "2 eV": 27, "3 eV": 16, "5 eV": 10}, "colour_CIELAB": {"L*": 81, "a*": -2, "b*": 3, "C*": 3}, "sunlight_absorbed_by_an_opaque_piece_percent": 40, "daylight_through_a_10_nm_film_percent": 17, "absorption_of_a_small_sphere_in_water_um2_per_um3": {"400 to 700 nm": 13, "700 to 1350 nm": 4.6}, "mean_interband_ε2_from_800_to_2500_nm": 44}, "structure": {"cell": {"a": 8.357}, "sites": [["Sc", "8c", 0.25, 0.25, 0.25], ["Rh", "2a", 0, 0, 0], ["Al", "12d", 0.25, 0, 0.5], ["Al", "12e", 0.2863, 0, 0]], "relaxed_in": "r²SCAN", "starting_structure": "a calculated one from the Alexandria database"}, "ground_state": {"method": "r²SCAN", "program": "dft", "energy_above_hull_meV_per_atom": 44, "magnetic_order": "none"}, "notes_on_the_results": {"notes": ["The mean ε₁ first rises through zero at 0.73 eV, but with an ε₂ of 56 that is too damped to count as a plasmon. The lowest zero that is sharp, or has little loss, is the plasmon at 15.70 eV.", "The mean ε₂ of the transitions between bands is already over 1 at 0.3 eV, the lowest energy that is looked at, so no onset is given. A clear window, in which it stays under 1 just above the plasmon, is looked for only where the plasmon lies under 5 eV.", "The absorption of a small sphere of it in water has no strong, clear peak between 0.5 and 5 eV, but rises to 52 μm² per μm³ by 5 eV. The sphere's plasmon needs ε₁ near −3.5 and a small ε₂."]}, "run_times": {"this_property": ["r²SCAN single point with independent-particle optics (17 atoms, 6×6×6 k-mesh, 161 bands, k·p interpolation between the k-points): 44 s on 4 vCPUs (AMD EPYC)."]}}